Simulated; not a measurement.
{"formula": "CdZn4Se5", "space_group": "I-4m2", "property": "point defect", "of": {"defect": "In on Cd's site"}, "method": {"name": "r²SCAN supercell at one k-point, searched from several starting structures in PBEsol, corrected for its size, and set against HSE06's band edges", "program": "VASP 6.6.1, with our DFT code for the band edges and the permittivity, and pydefect 0.10.1 for the correction", "known_error": "Twenty donors' levels were 0.15 eV from measured ones on average, but the seven deeper than 0.1 eV were 0.4 off and the worst 1.4; formation energies were 0.5 eV off for Schottky and Frenkel pairs, nearly all in halides, and a like calculation of neutral oxygen vacancies was 0.8 eV off."}, "notes": ["Charges from +1 to −1 were calculated, in a supercell of 90 atoms whose images lie 12.2 Å apart. There, at one mean-value k-point, away from Γ, VASP relaxed eleven defect structures with PBEsol, and then, with r²SCAN, the best at each charge that the defect held. A relaxation stops, often at its first step in the second functional, once it is predicted to gain under 4 meV more in the first or 8 meV in the second, and that gain is counted. One that runs out of steps may have up to 50 meV left. The size correction (after Kumagai and Oba) uses a static permittivity of 9.6 to 9.8 by axis.", "Only the nearest neighbours are listed, so longer bonds may be left out.", "The remaining notes are on the crystal's structure and ground state.", "The gap in r²SCAN is typically 20 to 30% too narrow, by our tests."], "caution": "The crystal's structure or ground state is in some doubt; see the notes after the results.", "structure": {"cell": {"a": 4.057, "c": 28.986}, "sites": [["Cd", "2a", 0, 0, 0], ["Zn", "4e", 0, 0, 0.2019], ["Zn", "4e", 0, 0, 0.3944], ["Se", "2c", 0, 0.5, 0.25], ["Se", "4f", 0, 0.5, 0.0578], ["Se", "4f", 0, 0.5, 0.6537]], "relaxed_in": "r²SCAN", "starting_structure": "a calculated one from the Materials Project"}, "values": {"host_band_gap_eV": 2.11, "stable_charges": [1, 0], "transition_levels": [{"charges": "+1/0", "above_valence_band_eV": 2.09, "below_conduction_band_eV": 0.02, "kind": "shallow donor"}], "formation_energy_with_fermi_level_at_valence_band_top_eV": {"+1": -1.17, "0": 0.92, "-1": 3.51}, "formation_energy_with_fermi_level_in_mid_gap_eV": -0.12, "growth_for_these_energies": {"favours_the_defect": "most", "chemical_potentials_from_elements_at_0_K_eV": {"In": 0.0, "Cd": -0.17}, "in_equilibrium_with": ["the phases into which the crystal would decompose, in its place", "solid CdSe from the Materials Project", "solid InSe from the Materials Project"]}}, "ground_state": {"method": "r²SCAN", "program": "our DFT code", "energy_above_hull_meV_per_atom": 9, "magnetic_order": "none"}, "notes_on_the_results": {"notes": ["Aligned by the mean electrostatic potential, HSE06's valence-band top lies 0.32 eV below r²SCAN's, and its conduction-band bottom 0.21 eV above r²SCAN's, whose gap is 1.59 eV with the supercell's settings. Unless it is said below, a deep level stays put while those edges move, so its depth changes by that edge's shift.", "The level (+1/0) is shallow: no deeper state of its electron was found by a search that began in PBEsol, and a hydrogen-like model with a calculated band mass of 0.13 free-electron masses binds it by roughly 0.019 eV. No negative state was found to be stable in the gap (though the crossing (+1/−1) lies only 0.23 eV inside the conduction band).", "At a charge of +1, it has 4 Se at 2.60 Å, where Cd had 4 Se at 2.63 Å.", "At a charge of −1 it or the atoms near it can rearrange, but the best such structure that was found misses being stable by 0.48 eV where it comes nearest: it has 4 Se at 2.80 to 3.06 Å and 1 Cd at 3.22 Å, where Cd had 4 Se at 2.63 Å, and lies 0.8 Å off the site.", "These energies put the crystal 9 meV per atom above its competing phases of other formulas, which is within the functional's error, so it is taken as level with them, which narrows the chemical potentials' range or fixes them.", "With the Fermi level less than 1.17 eV above the valence-band top its energy is below zero, so it would form until it had pushed the Fermi level back.", "The remaining notes are on the crystal's structure and ground state.", "Learned potentials relaxed some other structures of this formula and put them higher, and DFT didn't calculate them, so one may still be lower."]}, "run_times": {"this_property": ["Our DFT code, r²SCAN single point (10 atoms, 49 k-points): 10 s on 4 vCPUs (AMD EPYC).", "Our DFT code, HSE06 single point with band energies (10 atoms, 49 k-points, bands at 1 k-point): 58 s on 16 vCPUs (AMD EPYC).", "Our DFT code, r²SCAN single point with band energies (10 atoms, 81 k-points, bands at 4 k-points): 14 s on 4 vCPUs (AMD EPYC).", "Our DFT code, r²SCAN DFPT Γ-point phonons, permittivity and Born charges with their ground state (10 atoms, 81 k-points, 200-point k-mesh for the density and further k-points of its own for the field's response): 99 s on 16 vCPUs (AMD EPYC).", "pydefect, finite-size charge corrections, 15 runs: 2 to 4 s each on 4 vCPUs, summing to 36 s.", "Its runs, timed or not, include those on the perfect crystal, and any on an element, but not those behind its hull of competing phases."]}}